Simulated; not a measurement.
{"formula": "BP", "space_group": "F-43m", "property": "point defect", "of": {"defect": "C on P's site"}, "method": {"name": "HSE06 supercell at one k-point, with the atoms relaxed from where r²SCAN left them after a search in PBEsol, and corrected for its size, with r²SCAN's changes of energy in a larger supercell of 128 atoms", "program": "VASP 6.6.1, with our DFT code for the band gap and the permittivities, and pydefect 0.10.1 for the correction", "known_error": "Only two deep acceptors' levels were checked, which were 0.06 and 0.13 eV deeper than measured; those tests had no larger supercell and no relaxation in the hybrid."}, "notes": ["Charges from +1 to −1 were calculated, in a supercell of 54 atoms whose images lie 9.6 Å apart. There, at one mean-value k-point, away from Γ, VASP relaxed six defect structures with PBEsol, and then, with r²SCAN, the best at each charge that the defect held. A relaxation stops, often at its first step in the second functional, once it is predicted to gain under 4 meV more in the first or 8 meV in the second, and that gain is counted. One that runs out of steps may have up to 50 meV left. The size correction (after Kumagai and Oba) uses a static permittivity of 8.8.", "The remaining notes are on the crystal's structure and ground state.", "The gap in r²SCAN is typically 20 to 30% too narrow, by our tests."], "caution": "Some of these results are doubtful; see the notes after them.", "structure": {"cell": {"a": 4.537}, "sites": [["B", "4a", 0, 0, 0], ["P", "4c", 0.25, 0.25, 0.25]], "relaxed_in": "r²SCAN", "starting_structure": "a measured one from the Crystallography Open Database"}, "values": {}, "ground_state": {"method": "r²SCAN", "program": "our DFT code", "energy_above_hull_meV_per_atom": 0, "magnetic_order": "none"}, "notes_on_the_results": {"notes": ["VASP then relaxed the perfect cell and three of the defect's structures in HSE06, on the same lattice. The perfect cell's atoms hardly moved. The valence-band top is the perfect cell's highest level, moved by r²SCAN's step from its k-point to the true top, and the gap of 2.0 eV is HSE06's by our DFT code.", "With r²SCAN, VASP also relaxed the states that are stable or nearly so in a larger supercell, of 128 atoms whose images lie 12.8 Å apart, and corrected them likewise. That changed their energies by −0.17 eV at +1 and −0.10 eV at −1. HSE06 wasn't run in that cell, and its energies at those charges are given the same changes.", "Its levels in HSE06 aren't settled, since at a charge of +1 a carrier has a wide orbital, which in so small a cell gains up to 0.2 eV too much by exchange with itself.", "Counting from the valence-band top, the study from r²SCAN's energies, in the same gap, has (0/−1) shallow, about 0.1 eV from the valence-band top by a hydrogen-like model.", "These further numbers aren't settled. By HSE06's own states, at +1, 0 and −1, (+1/−1) lies 0.23 eV above the valence-band top. The energy of so spread a hole depends on the cell. At its one k-point, the perfect crystal's highest filled level lies 0.30 eV below the valence-band top, and the hole gains up to 0.21 eV by exchange with itself."]}, "run_times": {"this_property": ["Our DFT code, r²SCAN single point (2 atoms, 7×7×7 k-mesh): 2 s on 4 vCPUs (AMD EPYC).", "Our DFT code, HSE06 single point with band energies (2 atoms, 9×9×9 k-mesh, bands at 3 k-points): 10 s on 16 vCPUs (AMD EPYC).", "Our DFT code, r²SCAN single point with band energies (2 atoms, 9×9×9 k-mesh, bands at 4 k-points): 2 s on 4 vCPUs (AMD EPYC).", "Our DFT code, r²SCAN DFPT Γ-point phonons, permittivity and Born charges with their ground state (2 atoms, 7×7×7 k-mesh, 7×7×7 k-mesh for the density and further k-points of its own for the field's response): 4 s on 4 vCPUs (AMD EPYC).", "pydefect, finite-size charge corrections, 10 runs: 2 s each on 4 vCPUs, summing to 20 s.", "Its runs, timed or not, include those on the perfect crystal, and the semilocal search for the defect's structures."]}}